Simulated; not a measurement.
{"formula": "MgHfPdPt", "space_group": "F-43m", "property": "optical response and colour of a metal", "method": {"name": "r²SCAN", "program": "dft", "known_error": "In our tests on 21 metals, its reflectance near 633 nm missed the measured one by 4 percentage points in the median, but by 19 to 28 in copper, TiN and AuAl₂, and in an earlier test by 38 in VN."}, "notes": ["The spectrum is that of independent particles, without local fields or spin–orbit coupling. The free electrons' damping isn't calculated, but taken as 0.1 eV. The transitions between bands are smeared by 0.1 eV, and their lifetimes, which would smooth peaks and dips, are left out.", "A reflectance is a flat surface's at normal incidence, and the colour is that of its mirror reflection in daylight. They and ε are means over polarisations. The film is free-standing and has that mean ε, and the sunlight is AM1.5G. The sphere is far smaller than the wavelength, and a value for a range is a mean over photon energy. The dip is the lowest clear local minimum from 390 to 750 nm, and its place is only rough.", "The lowest plasmon is taken as the first energy at which ε₁ rises through zero with an ε₂ under 2, or under 5 if that zero is sharp. The strongest peak of energy loss can lie far higher. Over 8 eV ε₁ often grazes zero, so the plasmon can be many eV wide, and another zero could have counted. Its energy hasn't been tested against measurement."], "values": {"unscreened_plasma_energy_of_free_electrons_eV": 5.89, "lowest_plasmon_eV": 12.09, "interband_onset_eV": null, "reflectance_percent": {"450 nm": 33, "550 nm": 40, "633 nm": 63, "650 nm": 65}, "permittivity_at_633_nm": {"ε1": -6.4, "ε2": 6.3}, "dip_in_reflectance": {"wavelength_nm": 420, "reflectance_percent": 31}, "interband_ε2": {"0.5 eV": 106, "0.75 eV": 74, "1 eV": 22, "1.25 eV": 10, "1.5 eV": 6.1, "2 eV": 5.6, "3 eV": 7.2, "5 eV": 8.7}, "plasmonic_quality_−ε1/ε2_at_633_nm": 1.0, "colour_CIELAB": {"L*": 72, "a*": 15, "b*": 14, "C*": 20}, "sunlight_absorbed_by_an_opaque_piece_percent": 34, "daylight_through_a_10_nm_film_percent": 55, "absorption_of_a_small_sphere_in_water_um2_per_um3": {"400 to 700 nm": 29, "700 to 1350 nm": 4.3}, "mean_interband_ε2_from_800_to_2500_nm": 42}, "structure": {"cell": {"a": 6.471}, "sites": [["Mg", "4a", 0, 0, 0], ["Hf", "4b", 0.5, 0.5, 0.5], ["Pd", "4c", 0.25, 0.25, 0.25], ["Pt", "4d", 0.75, 0.75, 0.75]], "relaxed_in": "r²SCAN", "starting_structure": "a calculated one from the Alexandria database"}, "ground_state": {"method": "r²SCAN", "program": "dft", "energy_above_hull_meV_per_atom": 51, "magnetic_order": "none"}, "notes_on_the_results": {"notes": ["The mean ε₁ first rises through zero at 2.38 eV, but with an ε₂ of 6.0 that is too damped to count as a plasmon. The lowest zero that is sharp, or has little loss, is the plasmon at 12.09 eV.", "Up to 8 eV, the mean ε₂ of the transitions between bands has local peaks of 120 at 0.6 eV, 11 at 4.2 eV and 11 at 5.5 eV. It is already over 1 at 0.3 eV, the lowest energy that is looked at, so no onset is given. A clear window, in which it stays under 1 just above the plasmon, is looked for only where the plasmon lies under 5 eV.", "Between 0.5 and 5 eV, a small sphere of it in water absorbs with its most prominent peak at 2.15 eV, where its cross-section for each volume is 41 μm² per μm³ and ε is −3.0 + 5.6i. The sphere's plasmon needs ε₁ near −3.5 and a small ε₂."]}, "run_times": {"this_property": ["r²SCAN single point with independent-particle optics (4 atoms, 1,024 k-points, 73 bands, k·p interpolation between the k-points): 34 s on 4 vCPUs (AMD EPYC)."]}}